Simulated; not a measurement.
{"formula": "CsPbCl3", "space_group": "Pm-3m", "property": "the gap's shift by zero-point motion and by warming, and its slope", "method": {"name": "the gap with temperature, starting from the crystal as relaxed in r²SCAN+rVV10", "program": "VASP 6.6.1; our DFT code; the learned potential PET-OMAD; the learned potential PET-MAD", "settings": {"functional": "r2SCAN"}, "run_in": "r²SCAN", "in_general": "Second-order perturbation theory (Allen, Heine and Cardona, non-adiabatic) shifts the ground state's band edges by PBEsol's or r²SCAN's harmonic phonons, corrected for long polar waves. Thermal expansion comes from a learned potential, which relaxes the crystal itself, and its effect from the ground state's method. Anharmonicity, spin–orbit coupling and excitons are omitted. PBE's zero-point shifts mostly lie within 25% of measured ones (Miglio and others, 2020), and slopes are usually too gentle. A run that names no functional takes r²SCAN where the tool allows that for the crystal, and otherwise PBEsol. In our tests on 15 crystals, r²SCAN's zero-point shifts were 40% over measured ones at the median. PBEsol's shifts are ABINIT's or Quantum ESPRESSO 7.5's, with our own pseudopotentials. r²SCAN's are VASP's, from displaced supercells. Our scripts join the sums and work out α, the expansion, supercells' force constants and, outside ABINIT, the longest waves."}, "structure": {"cell": {"a": 5.627}, "sites": [["Cs", "1a", 0, 0, 0], ["Pb", "1b", 0.5, 0.5, 0.5], ["Cl", "3c", 0, 0.5, 0.5]], "relaxed_in": "r²SCAN+rVV10", "starting_structure": "a calculated one from the Materials Project"}, "values": {"zero-point_shift_of_the_gap_with_r²SCAN's_phonons_in_meV": null, "shift_of_the_gap_at_300_K_from_the_static_crystal's_with_r²SCAN's_phonons_in_meV": null, "change_of_the_gap_with_temperature_near_300_K_with_r²SCAN's_phonons_in_meV/K": null, "change_of_the_gap_with_temperature_near_300_K_at_a_fixed_lattice_with_r²SCAN's_phonons_in_meV/K": null, "zero-point_shift_of_the_gap_at_a_fixed_lattice_with_r²SCAN's_phonons_in_meV": null, "shift_of_the_gap_at_300_K_at_a_fixed_lattice_with_r²SCAN's_phonons_in_meV": null, "band_gap_at_300_K_with_r²SCAN's_phonons_in_eV": null, "Fröhlich_coupling_α_of_the_more_strongly_coupled_carrier_with_r²SCAN's_phonons": null}, "notes_on_the_results": {"notes": ["The gap with temperature, by the non-adiabatic theory of Allen, Heine and Cardona in VASP, with r²SCAN's electrons and harmonic phonons in the ground state's own cell: no result. In r²SCAN it has an imaginary phonon, of 4i meV, away from Γ, so there are no harmonic vibrations to average over. So soft a mode depends on the functional and the meshes, and needn't mean that the crystal distorts. That phonon's wave vector is (0.5, 0.5, 0.5), in the reciprocal axes of the printed cell."]}, "run_times": {"this_calculation": ["Our DFT code, r²SCAN single point (5 atoms, 5×5×5 k-mesh): 2 s on 4 vCPUs (AMD EPYC).", "Our DFT code, r²SCAN DFPT permittivity and Born charges with their ground state (5 atoms, 5×5×5 k-mesh, 8×8×8 k-mesh for the field's response in a reduced basis): 47 s on 4 vCPUs (AMD EPYC).", "The learned potential PET-OMAD, relaxation, and quasi-harmonic phonons in supercells (5-atom unit cell): 46 s on 4 vCPUs (AMD EPYC).", "The learned potential PET-MAD, relaxation, and quasi-harmonic phonons in supercells (5-atom unit cell): 36 s on 4 vCPUs (AMD EPYC)."]}}